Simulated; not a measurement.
{"formula": "Y2Be2GeO7", "space_group": "P-42_1m", "property": "orbital make-up of the electronic states", "method": {"name": "r²SCAN, with Löwdin's projections of the states", "program": "our DFT code", "known_error": "In our tests on 61 crystals, our DFT code and VASP agreed within 0.05 eV on a centre and 1 point on a share nine times in ten, but another choice of orbitals often changes a share by 10 to 60% of itself, and typically moves a centre by 0.1 eV, or by 0.3 for an early metal's d and 0.7 for a metal's p."}, "notes": ["Our DFT code projects the states on free atoms' orbitals, made orthogonal by Löwdin's method, and our own script averages over energy, so counts and shares are approximate.", "A shell's centre is the mean energy of the middle 80% of its filled states, over all its element's atoms, and its marks are the means around their 10% and 90% points. Its count includes its share of the bonds, so a formally empty shell has one too.", "What a shell has below the lowest energy that is counted, as in the 2s bands of N, O and F, is left out, so its count can be short.", "Energies are from the valence-band top, and states are counted down to −12 eV, or −17 for Ge 4s. A shell may have gaps between its marks, so its centre is a mean and needn't be a level. Weight in a distant band can pull a mark far out, and the centre too.", "The shares of the highest filled and the lowest empty state are means over any states that are degenerate with them. Those within 0.3 eV can differ, since a flatter band nearby can outweigh that state.", "The d shell of Y is wide enough to take in part of the neighbours' states, so its weight in the filled states can be too high.", "The remaining notes are on the crystal's structure and ground state.", "The gap in r²SCAN is typically 20 to 30% too narrow, by our tests."], "caution": "Some of these results are doubtful; see the notes after them.", "structure": {"cell": {"a": 7.393, "c": 4.785}, "sites": [["Y", "4e", 0.1585, 0.6585, 0.4949], ["Be", "4e", 0.3648, 0.8648, 0.0479], ["Ge", "2a", 0, 0, 0], ["O", "2c", 0, 0.5, 0.8138], ["O", "4e", 0.3577, 0.8577, 0.7182], ["O", "8f", 0.0814, 0.1711, 0.7842]], "relaxed_in": "r²SCAN", "starting_structure": "a measured one from the Crystallography Open Database"}, "values": {"filled_shells": {"Y 4d": {"electrons_per_atom": 1.1, "centre_eV": -2.18, "lower_mark_eV": -4.6, "upper_mark_eV": -0.5}, "Ge 4s": {"electrons_per_atom": 0.5, "centre_eV": -7.11, "lower_mark_eV": -7.4, "upper_mark_eV": -5.2}, "Ge 4p": {"electrons_per_atom": 1.0, "centre_eV": -4.27, "lower_mark_eV": -5.3, "upper_mark_eV": -2.4}, "O 2p": {"electrons_per_atom": 5.0, "centre_eV": -2.07, "lower_mark_eV": -4.7, "upper_mark_eV": -0.3}}, "shares_within_0.3_eV_of_the_valence_band_top_percent": {"O 2p": 94, "Y 4d": 3, "the rest": 3}, "shares_within_0.3_eV_of_the_conduction_band_bottom_percent": {"Y 4d": 23, "O 2p": 11, "Ge 4s": 6, "the rest": 59}, "shares_of_the_highest_filled_state_percent": {"O 2p": 96, "Y 4d": 2, "the rest": 3}, "shares_of_the_lowest_empty_state_percent": {"Y 4d": 18, "O 2p": 9, "Ge 4s": 7, "the rest": 66}}, "ground_state": {"method": "r²SCAN", "program": "our DFT code", "energy_above_hull_meV_per_atom": 0, "magnetic_order": "none"}, "notes_on_the_results": {"notes": ["The rest of the states lies in shells that aren't named, such as most elements' outer s, or in no orbital, as between the atoms. At the conduction-band bottom it is so large that the named shells are a poor description. Most metals' empty p shells aren't projected on, so their neighbours' counts and shares take in part of that weight."]}, "run_times": {"this_property": ["Our DFT code, r²SCAN single point with density of states (24 atoms, 96 k-points, 768-point k-mesh for the density of states): 45 s on 16 vCPUs (AMD EPYC)."]}}